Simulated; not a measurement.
{"series": "A molecule parts over two of the surface's atoms (the etchant: HX; the proton's relay: none; the surface: bare wurtzite ZnO(10-10); the earlier steps: 1 × HX on one Zn; the atoms to which its halves are drawn: Zn and O)", "what_changes": "the halogen X", "about": "These values are gathered from the members' own records, and the series may have further members that aren't given here. A pair of members is compared in the methods that have both. The methods disagree on it if two put it in opposite orders, each by more than any stated margin, and it's otherwise too close to tell if one is within that margin. Signs are counted likewise. A percentage is null where the mean size is within the margin. Agreement between methods doesn't show that they're right.", "quantities": [{"quantity": "the largest rise on the whole way from the reactants to the products, any desorption included, in eV", "methods_and_checks": ["Plane-wave PAW DFT on slabs in VASP 6.6.1, with no zero-point terms. A learned potential proposed the structures, r²SCAN+rVV10 converged them, and any other method is a single point on those. This sort of step hasn't been checked against measurements. Where 17 saddles from the same search were set against experiments, mostly for small molecules on silicon and metals, r²SCAN+rVV10's energy from the gas was off by 0.38 eV on average (70% of their mean size), and too low in 16. These checks, and any counts of repeated searches, are from calculations in our DFT code, another code. The quickest 26 of 28 steps that were searched afresh in both codes had the same sort of outcome, though in one a search found only a part of the path. Their r²SCAN+rVV10 barriers and other energies differed by a mean 0.018 eV (under 2%), and by at most 0.05 eV but for two reaction energies (0.13 and 0.28 eV), whose searches probably found different products. The other 2 weren't compared. RPBE has no dispersion term, so can put a state that dispersion binds, as it does a large adsorbed molecule, far too high. The methods' agreement is therefore also counted without it."], "members": [{"member": "F", "note": "Its own record lists a doubt. In its path's product the new halogen lies nearer to a second cation, Zn119.", "r²SCAN+rVV10": 0.67, "HSE06-D3(BJ)": 0.67, "rev-vdW-DF2": 0.66, "RPBE": 0.68}, {"member": "Cl", "note": "No saddle was found. In its path's product the new halogen lies nearer to a second cation, Zn115.", "r²SCAN+rVV10": 0.0}, {"member": "Br", "note": "No saddle was found, and the barrier is unknown. In its path's product the new halogen lies nearer to a second cation, Zn115."}]}, {"quantity": "the reaction energy, in eV", "methods_and_checks": ["Plane-wave PAW DFT on slabs in VASP 6.6.1, with no zero-point terms. A learned potential proposed the structures, r²SCAN+rVV10 converged them, and any other method is a single point on those. This sort of step hasn't been checked against measurements. Where 17 saddles from the same search were set against experiments, mostly for small molecules on silicon and metals, r²SCAN+rVV10's energy from the gas was off by 0.38 eV on average (70% of their mean size), and too low in 16. These checks, and any counts of repeated searches, are from calculations in our DFT code, another code. The quickest 26 of 28 steps that were searched afresh in both codes had the same sort of outcome, though in one a search found only a part of the path. Their r²SCAN+rVV10 barriers and other energies differed by a mean 0.018 eV (under 2%), and by at most 0.05 eV but for two reaction energies (0.13 and 0.28 eV), whose searches probably found different products. The other 2 weren't compared. RPBE has no dispersion term, so can put a state that dispersion binds, as it does a large adsorbed molecule, far too high. The methods' agreement is therefore also counted without it."], "members": [{"member": "F", "note": "Its own record lists a doubt. Its path ends as *ZnF–F + H (on 1 O), where F131 is shared with Zn119. It's to the lowest product found. The path's own is -1.16 eV in r²SCAN+rVV10. The lowest product also has Zn115–F129 formed, which its energy includes. In the lowest product the surface's protons have also moved (H130 from O122 to O123). ", "r²SCAN+rVV10": -1.44, "HSE06-D3(BJ)": -1.22, "rev-vdW-DF2": -1.17, "RPBE": -1.03}, {"member": "Cl", "note": "In its path's product the new halogen lies nearer to a second cation, Zn115. Its path ends as *ZnCl–Cl + H (on 1 O), where Cl131 is shared with Zn115.", "r²SCAN+rVV10": -2.04, "HSE06-D3(BJ)": -2.04, "rev-vdW-DF2": -1.81, "RPBE": -1.44}, {"member": "Br", "note": "Its own record lists a doubt. In its path's product the new halogen lies nearer to a second cation, Zn115.", "r²SCAN+rVV10": -2.22, "HSE06-D3(BJ)": -2.3, "rev-vdW-DF2": -2.0, "RPBE": -1.59}], "agreement": {"margin": 0.03, "all methods but RPBE": {"on_each_member's_sign": {"agree": 3, "disagree": 0}, "on_each_pair's_order": {"agree": 3, "disagree": 0}}, "all methods": {"on_each_member's_sign": {"agree": 3, "disagree": 0}, "on_each_pair's_order": {"agree": 3, "disagree": 0}}, "HSE06-D3(BJ) against r²SCAN+rVV10": {"on_each_member's_sign": {"agree": 3, "disagree": 0}, "on_each_pair's_order": {"agree": 3, "disagree": 0}, "mean_difference": 0.0467, "mean_absolute_difference_as_percent_of_the_mean_size": 5.3, "mean_absolute_difference_in_changes_between_members_as_percent_of_their_mean_size": 38.5}, "rev-vdW-DF2 against r²SCAN+rVV10": {"on_each_member's_sign": {"agree": 3, "disagree": 0}, "on_each_pair's_order": {"agree": 3, "disagree": 0}, "mean_difference": 0.24, "mean_absolute_difference_as_percent_of_the_mean_size": 12.6, "mean_absolute_difference_in_changes_between_members_as_percent_of_their_mean_size": 6.4}, "RPBE against r²SCAN+rVV10": {"on_each_member's_sign": {"agree": 3, "disagree": 0}, "on_each_pair's_order": {"agree": 3, "disagree": 0}, "mean_difference": 0.547, "mean_absolute_difference_as_percent_of_the_mean_size": 28.8, "mean_absolute_difference_in_changes_between_members_as_percent_of_their_mean_size": 28.2}}}]}